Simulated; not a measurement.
{"formula": "K4V2O3(SO4)4", "space_group": "P-1", "property": "Bader charges", "method": {"name": "r²SCAN, with Bader's analysis of the density", "program": "our DFT code", "known_error": "In our tests on over 100 crystals, our DFT code's and VASP's mean charges of an element differed by 0.01 e in the median, and by about 0.3 e at most, in perchlorates, where our DFT code's match a calculation with all the electrons."}, "notes": ["Sites are numbered by element in the order of the structure's list, and are given only where an element's atoms differ by 0.05 e or more.", "A Bader charge is not an oxidation state: in a salt it's usually smaller, and in an alloy it also counts how the atoms share the space.", "Our own script averages the atoms' charges, and gives any maximum of the density on a bond between two like atoms of a non-metal or metalloid to those atoms.", "The remaining notes are on the crystal's structure and ground state.", "In our tests on thirteen oxides of pentavalent V, the gap in r²SCAN was from 13% narrower than the measured one to 30% wider, and more often wider."], "values": {"mean_charges_e": {"K": 0.92, "V": 2.28, "S": 4.03, "O": -1.28}, "charges_of_unlike_sites_e": {"O1": -1.33, "O2": -1.41, "O3": -0.74, "O4": -1.41, "O5": -1.22, "O6": -1.31, "O7": -1.43, "O8": -1.4, "O9": -1.4, "O10": -1.41, "O11": -1.41, "O12": -1.02, "O13": -1.23, "O14": -1.43, "O15": -0.73, "O16": -1.4, "O17": -1.33, "O18": -1.41, "O19": -1.3}, "mean_basin_volumes_Å3": {"K": 20.6, "V": 6.8, "S": 3.7, "O": 17.0}}, "structure": {"cell": {"a": 7.878, "b": 10.434, "c": 11.912, "alpha": 76.74, "beta": 74.94, "gamma": 71.21}, "sites": [["K", "2i", 0.0602, 0.1652, 0.0486], ["K", "2i", 0.2041, 0.6509, 0.5527], ["K", "2i", 0.2926, 0.4581, 0.1436], ["K", "2i", 0.401, 0.0308, 0.3417], ["V", "2i", 0.1184, 0.2232, 0.6941], ["V", "2i", 0.4573, 0.2831, 0.7969], ["S", "2i", 0.0764, 0.9984, 0.6501], ["S", "2i", 0.1949, 0.5239, 0.8622], ["S", "2i", 0.3003, 0.3168, 0.472], ["S", "2i", 0.4228, 0.8245, 0.0034], ["O", "2i", 0.0137, 0.1476, 0.5939], ["O", "2i", 0.0456, 0.5995, 0.8018], ["O", "2i", 0.0594, 0.7107, 0.2178], ["O", "2i", 0.0758, 0.0548, 0.2855], ["O", "2i", 0.1259, 0.3689, 0.5706], ["O", "2i", 0.1738, 0.022, 0.7374], ["O", "2i", 0.1726, 0.3947, 0.9371], ["O", "2i", 0.2052, 0.9157, 0.566], ["O", "2i", 0.2348, 0.9022, 0.0034], ["O", "2i", 0.233, 0.3233, 0.3678], ["O", "2i", 0.2493, 0.608, 0.9205], ["O", "2i", 0.2977, 0.2204, 0.7598], ["O", "2i", 0.3647, 0.472, 0.7615], ["O", "2i", 0.3772, 0.1744, 0.5259], ["O", "2i", 0.3717, 0.7462, 0.3069], ["O", "2i", 0.4137, 0.4064, 0.4584], ["O", "2i", 0.4382, 0.6824, 0.0782], ["O", "2i", 0.4601, 0.1857, 0.1117], ["O", "2i", 0.494, 0.1214, 0.9197]], "relaxed_in": "r²SCAN", "starting_structure": "a calculated one from the Materials Project"}, "ground_state": {"method": "r²SCAN", "program": "our DFT code", "energy_above_hull_meV_per_atom": 0, "magnetic_order": "none"}, "run_times": {"this_property": ["Our DFT code, r²SCAN single point with Bader charges (58 atoms, 48 k-points): 42 s on 16 vCPUs (AMD EPYC)."]}}